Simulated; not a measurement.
{"formula": "CoGe13Si17P", "space_group": "P1", "property": "relaxed structure and formation energy", "method": {"name": "r²SCAN", "program": "dft", "known_error": "On alloys and other crystals with few anions or none in our tests, it missed measured formation enthalpies by 0.05 eV per atom and volumes by 1.5% on average. Its competing phases and elements may have used any of our builds. Put on one zero, their energies agreed within 0.13 meV per atom in nine of ten, but about one magnetic run in fifty ended in another state."}, "notes": ["A learned potential took the relaxation's first steps, and DFT finished it. No distortion of lower symmetry was looked for, except any that an order of spins or orbitals brings, so the crystal may be unstable against one.", "The hull is built from a list of measured and predicted phases of these elements, in the same method. Most of those were relaxed by a learned potential and then loosely by DFT, which in a few left the potential's cell as it was.", "In our tests the cohesive energies of 22 transition metals missed by 0.4 eV per atom on average, and a compound carries its elements' errors in proportion.", "A label such as Ge1 counts that element's sites, in the structure's order.", "Our list of phases has no other structure of this formula, so none was compared.", "r²SCAN puts the magnetic metals Cr, Fe and Co too low in energy beside many of their compounds, so one that has been made can seem unstable, most of all where that element is among its competing phases. In our tests, the formation energies of CoSb, Co₂P, Zr₂Co, HfCo₂, FeGe, FeSi and Cr₃Si lay about 0.1 to 0.2 eV per atom above measured ones, but those of Pt's alloys with Cr or Fe (CrPt₃, FePt, FePt₃ and Fe₃Pt) lay about as far below.", "Its gap is called direct or indirect in the zone of the magnetic cell, which is twice as large as the crystal's primitive cell and folds its bands.", "r²SCAN can choose the wrong magnetic order, or give one to a crystal that really has none."], "caution": "Some of these results are doubtful; see the notes after them.", "values": {"formation_energy_eV_per_atom": 0.039, "energy_above_hull_meV_per_atom": 88, "cohesive_energy_eV_per_atom": 4.27, "band_gap_eV": 0.18, "gap_is_direct": false, "least_direct_gap_eV": 0.35, "density_g_per_cm3": 3.76, "volume_Å3_per_atom": 20.86, "magnetic_order": "antiferromagnetic", "kind_of_order_is_decided_in_this_method": true, "net_moment_μB_per_formula_unit": 0.0, "dimensions_of_bonding": 3, "is_polar": true, "nearest_neighbours_Å": {"Co–P": 2.22, "Co–Si": 2.25, "Si–P": 2.3, "Co–Ge": 2.31, "Si–Si": 2.34, "Ge–P": 2.37, "Ge–Si": 2.38}, "neighbours": {"Co": "1 P at 2.22 Å, 2 Si at 2.25 and 2.27 Å and 1 Ge at 2.31 Å [CoPSi₂Ge tetrahedron, angles 101 to 115°]", "Ge1, Ge7, Ge12 and Ge13": "3 Si at 2.39 to 2.41 Å and 1 Ge at 2.44 to 2.47 Å", "Ge2, Ge5 and Ge11": "2 Si at 2.39 to 2.40 Å and 2 Ge at 2.43 to 2.47 Å", "Ge3 and Ge6": "1 Si at 2.39 to 2.42 Å and 3 Ge at 2.43 to 2.46 Å", "Ge4": "1 Co at 2.31 Å, 1 Si at 2.38 Å and 2 Ge at 2.45 and 2.47 Å", "Ge8 and Ge10": "1 P at 2.37 to 2.39 Å, 1 Si at 2.40 to 2.41 Å and 2 Ge at 2.45 to 2.47 Å", "Ge9": "4 Si (3 at 2.40 and 1 at 2.42 Å) [tetrahedron]", "Si1": "4 Si (1 at 2.35 and 3 at 2.36 Å) [tetrahedron, angles 104 to 113°]", "Si2, Si4, Si8, Si12 and Si16": "3 Si at 2.35 to 2.39 Å and 1 Ge at 2.40 to 2.42 Å", "Si3, Si13, Si14 and Si15": "1 Si at 2.34 to 2.35 Å and 3 Ge at 2.38 to 2.41 Å", "Si5, Si7, Si11 and Si17": "2 Si at 2.34 to 2.37 Å and 2 Ge at 2.39 to 2.40 Å", "Si6": "1 Co at 2.25 Å and 3 Si (2 at 2.38 and 1 at 2.39 Å)", "Si9": "1 Co at 2.27 Å, 2 Si at 2.35 and 2.37 Å and 1 Ge at 2.42 Å", "Si10": "1 P at 2.30 Å, 2 Si at 2.38 Å and 1 Ge at 2.41 Å", "P": "1 Co at 2.22 Å, 1 Si at 2.30 Å and 2 Ge at 2.37 and 2.39 Å [PCoSiGe₂ tetrahedron, angles 105 to 112°]"}, "lowest_mixture_of_other_formulas": [{"formula": "Si", "share_of_atoms": 0.438}, {"formula": "Ge", "share_of_atoms": 0.406}, {"formula": "CoSi2", "space_group": "Fm-3m", "share_of_atoms": 0.094, "formation_energy_eV_per_atom": -0.401, "structure_is_from": "the Materials Project"}, {"formula": "SiP", "space_group": "Cmc2_1", "share_of_atoms": 0.062, "formation_energy_eV_per_atom": -0.182, "structure_is_from": "the Materials Project"}], "energy_above_that_mixture_meV_per_atom": 88}, "structure": {"cell": {"a": 6.779, "b": 10.288, "c": 10.273, "alpha": 81.1, "beta": 70.92, "gamma": 83.66}, "sites": [["Co", "1a", 0.0101, 0.002, -0.002], ["Ge", "1a", 0.0252, 0.5104, 0.495], ["Ge", "1a", 0.0255, 0.3794, 0.8814], ["Ge", "1a", 0.0322, 0.1222, 0.6344], ["Ge", "1a", 0.1369, 0.191, 0.0283], ["Ge", "1a", 0.1468, 0.085, 0.3896], ["Ge", "1a", 0.1548, 0.334, 0.6412], ["Ge", "1a", 0.5229, 0.695, 0.4372], ["Ge", "1a", 0.5199, 0.1913, 0.9436], ["Ge", "1a", 0.5266, 0.5694, 0.8128], ["Ge", "1a", 0.5297, 0.0668, 0.3071], ["Ge", "1a", 0.6506, 0.1418, 0.7036], ["Ge", "1a", 0.6537, 0.2777, 0.3253], ["Ge", "1a", 0.6555, 0.653, 0.1951], ["Si", "1a", 0.0282, 0.7558, 0.7456], ["Si", "1a", 0.0264, 0.8825, 0.3655], ["Si", "1a", 0.0278, 0.265, 0.2506], ["Si", "1a", 0.033, 0.6401, 0.1167], ["Si", "1a", 0.1479, 0.7145, 0.5115], ["Si", "1a", 0.1513, 0.8467, 0.1266], ["Si", "1a", 0.1507, 0.5865, 0.8886], ["Si", "1a", 0.1539, 0.4668, 0.2583], ["Si", "1a", 0.1555, 0.9466, 0.7797], ["Si", "1a", 0.5229, 0.8286, 0.056], ["Si", "1a", 0.5227, 0.4495, 0.1835], ["Si", "1a", 0.5244, 0.9393, 0.6845], ["Si", "1a", 0.5283, 0.3195, 0.5635], ["Si", "1a", 0.6508, 0.5203, 0.5772], ["Si", "1a", 0.651, 0.3955, 0.9566], ["Si", "1a", 0.6587, 0.7754, 0.8248], ["Si", "1a", 0.6578, 0.8956, 0.4509], ["P", "1a", 0.6629, 0.017, 0.0728]], "relaxed_in": "r²SCAN", "before_relaxation": {"source": "a calculated one from the Open Quantum Materials Database", "space_group": "P1", "cell": {"a": 6.832, "b": 10.305, "c": 10.311, "alpha": 81.62, "beta": 71.27, "gamma": 83.63}, "sites": [["Co", "1a", 0, 0, 0], ["Ge", "1a", 0.0238, 0.5117, 0.4939], ["Ge", "1a", 0.0263, 0.3807, 0.8798], ["Ge", "1a", 0.0332, 0.1219, 0.6327], ["Ge", "1a", 0.1424, 0.184, 0.0194], ["Ge", "1a", 0.1474, 0.0823, 0.3875], ["Ge", "1a", 0.1554, 0.3351, 0.6386], ["Ge", "1a", 0.5206, 0.6949, 0.4386], ["Ge", "1a", 0.5264, 0.1895, 0.9434], ["Ge", "1a", 0.5256, 0.5709, 0.8132], ["Ge", "1a", 0.5296, 0.064, 0.3074], ["Ge", "1a", 0.6516, 0.1421, 0.7019], ["Ge", "1a", 0.6549, 0.276, 0.3241], ["Ge", "1a", 0.6553, 0.6518, 0.1954], ["Si", "1a", 0.0248, 0.7605, 0.7507], ["Si", "1a", 0.025, 0.8793, 0.3657], ["Si", "1a", 0.0287, 0.2604, 0.2464], ["Si", "1a", 0.033, 0.6401, 0.1181], ["Si", "1a", 0.1463, 0.7166, 0.5151], ["Si", "1a", 0.1474, 0.8507, 0.1239], ["Si", "1a", 0.1495, 0.5892, 0.8897], ["Si", "1a", 0.1545, 0.4641, 0.2561], ["Si", "1a", 0.1577, 0.9536, 0.7854], ["Si", "1a", 0.5185, 0.8271, 0.0582], ["Si", "1a", 0.5218, 0.448, 0.1834], ["Si", "1a", 0.5228, 0.9396, 0.6846], ["Si", "1a", 0.5285, 0.3201, 0.5625], ["Si", "1a", 0.6501, 0.5204, 0.5773], ["Si", "1a", 0.6516, 0.3961, 0.9562], ["Si", "1a", 0.6568, 0.7779, 0.8265], ["Si", "1a", 0.6587, 0.8946, 0.4523], ["P", "1a", 0.6642, 0.0131, 0.0746]]}}, "notes_on_the_results": {"notes": ["The formation energy is relative to ferromagnetic fcc Co (lower in r²SCAN than its usual form), diamond Ge, diamond Si and black P (measured enthalpies usually start from red P or else from white P, which lies higher).", "Calculated moments can open a gap as narrow as this crystal's in one that is really a metal, as r²SCAN's do in TaSe₂, though a real gap may also be wider."]}, "run_times": {"relaxation_and_ground_state": ["The learned potential PET-OMat, first guess at the structure, which DFT may not use (32 atoms): 13 s on 4 vCPUs (AMD EPYC).", "r²SCAN single point, 30 runs: from 28 s (32 atoms, 18 k-points, spin-polarised) to 7.5 min (64 atoms, 72 k-points, spin-polarised) on 16 vCPUs (Intel Xeon), summing to 73 min.", "r²SCAN relaxation, 5 runs: from 2.1 min (64 atoms, 18 k-points, spin-polarised, 5 steps) to 20 min (64 atoms, 45 k-points, spin-polarised, 13 steps) on 16 vCPUs (Intel Xeon), summing to 34 min.", "r²SCAN single point with band energies, 3 runs (64 atoms, 36 k-points, spin-polarised): from 5.0 min (bands at 30 k-points) to 14 min (bands at 78 k-points) on 16 vCPUs (Intel Xeon), summing to 33 min.", "Together these used 37 vCPU-hours."]}}